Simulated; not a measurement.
{"formula": "ZrTi5Al3", "space_group": "P6_3/mcm", "property": "plasma frequency and Fermi velocity", "method": {"name": "r²SCAN", "program": "The DFT code and BoltzTraP2 26.3.1", "known_error": "In our tests on 28 metals, its plasma frequencies missed the measured ones by 13% in the median and were mostly too high, most of all in the magnets Fe and FeSn, at 1.7 and 2.6 times the measured."}, "notes": ["BoltzTraP2 interpolated the bands from 171 irreducible k-points. The sums over the Fermi surface are at 300 K, without spin–orbit coupling. The plasma frequency is Drude's, unscreened. All electrons are taken to have one mean free path λ, which isn't calculated. Correlations that make electrons heavier are left out.", "These are the figures of the magnetic order that is given, and can change much with that order."], "caution": "The crystal's structure or ground state is in some doubt; see the notes after the results.", "values": {"plasma_frequency_eV": 2.22, "rms_fermi_velocity_1e5_m_per_s": 1.73, "resistivity_times_mean_free_path_1e-16_ohm_m2": 19.8, "lowest_plasma_frequency_eV": 1.76, "highest_plasma_frequency_eV": 2.93, "resistivity_times_mean_free_path_along_best_axis_1e-16_ohm_m2": 11.3, "resistivity_times_mean_free_path_along_worst_axis_1e-16_ohm_m2": 31.8}, "structure": {"cell": {"a": 7.973, "c": 5.638}, "sites": [["Zr", "2b", 0, 0, 0], ["Ti", "4d", "1/3", "2/3", 0], ["Ti", "6g", 0.3378, 0, 0.25], ["Al", "6g", 0.6644, 0, 0.25]], "relaxed_in": "r²SCAN", "starting_structure": "a calculated one from the Alexandria database"}, "ground_state": {"method": "r²SCAN", "program": "dft", "energy_above_hull_meV_per_atom": 34, "magnetic_order": "antiferromagnetic"}, "notes_on_the_results": {"notes": ["The plasma frequency is 1.76 eV in the ab plane and 2.93 along c, with a root mean square of 2.22. On their own k-mesh, these sums have 1.08 states per eV and atom at the Fermi level.", "The resistivity times λ is 31.8 × 10⁻¹⁶ Ω m² in the ab plane and 11.3 along c, with a harmonic mean of 19.8.", "The remaining notes are on the crystal's structure and ground state.", "DFT often gives a metal weak moments that the real one lacks, so this one's may not be real."]}, "run_times": {"this_property": ["r²SCAN single point with band energies, 5 runs (18 atoms, 441 k-points, spin-polarised): from 38 s (bands at 35 k-points) to 1.9 min (bands at 320 k-points) on 16 vCPUs (AMD EPYC), summing to 6.0 min.", "BoltzTraP2, band interpolation and Boltzmann transport, 3 runs (18 atoms, 20 bands): from 4 s (35 irreducible k-points) to 5 s (171 irreducible k-points) on 4 vCPUs (AMD EPYC), summing to 13 s.", "Together these used 96 vCPU-minutes."]}}